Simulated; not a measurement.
{"formula": "Nb3MnRu4", "space_group": "Pmmm", "property": "magnetic ground state among collinear orders", "method": {"name": "r²SCAN", "program": "dft", "known_error": "On metals of V to Ni other than oxides and halides in our tests, it told rightly whether a magnet has a net moment or is an antiferromagnet in 82 of 96, made strong magnets' net moments 14% too large on average, and gave moments to 13 of 22 that have no magnetic order. Its competing phases and elements may have used any of our builds. Put on one zero, their energies agreed within 0.13 meV per atom in nine of ten, but about one magnetic run in fifty ended in another state."}, "notes": ["The moments are spins alone, and a site's is that within a sphere whose radius is about 0.4 of its atom's shortest bond.", "A label such as Nb2 counts that element's sites, in the structure's order.", "The polarisation is averaged over about 0.1 eV.", "Moments that are too large can reverse the polarisation's sign, as they do in iron.", "In our tests r²SCAN made most magnetic metals' net moments too large, a few by over half. A weak moment can be several times too large, and even a large one may not be real."], "caution": "Some of these results are doubtful; see the notes after them.", "values": {"magnetic_order": "ferrimagnetic", "kind_of_order_is_decided_in_this_method": true, "net_moment_μB_per_formula_unit": 0.13, "magnetisation_T": 0.013, "site_moments_μB": {"Nb2": [0.1, -0.1], "Mn": [3.94, -3.94], "Ru1": 0.14, "Ru2": [0.39, -0.39], "Ru3": [0.3, -0.3]}, "spin_polarisation_at_fermi_level_percent": 12, "list_of_orders": [{"order": "the ground state's order (spins opposed in none of the Mn–Mn pairs at 3.20 Å, none at 4.39 Å and all at 8.75 Å)", "energy_meV_per_magnetic_atom": -13.9}, {"order": "parallel spins", "energy_meV_per_magnetic_atom": 0}, {"order": "spins opposed in none of the Mn–Mn pairs at 3.20 Å, all at 4.39 Å and none at 8.75 Å", "energy_meV_per_magnetic_atom": 17.7}, {"order": "spins opposed in none of the Mn–Mn pairs at 3.20 Å, all at 4.39 Å and all at 8.75 Å", "energy_meV_per_magnetic_atom": 19.6}, {"order": "spins opposed in all of the Mn–Mn pairs at 3.20 Å, all at 4.39 Å and all at 8.75 Å", "energy_meV_per_magnetic_atom": 43}]}, "structure": {"cell": {"a": 3.208, "b": 4.379, "c": 8.74}, "sites": [["Nb", "1a", 0, 0, 0], ["Nb", "2r", 0, 0.5, 0.2619], ["Mn", "1c", 0, 0, 0.5], ["Ru", "1f", 0.5, 0.5, 0], ["Ru", "1h", 0.5, 0.5, 0.5], ["Ru", "2s", 0.5, 0, 0.2465]], "relaxed_in": "r²SCAN", "starting_structure": "a calculated one from the Alexandria database"}, "ground_state": {"method": "r²SCAN", "program": "dft", "energy_above_hull_meV_per_atom": 5}, "notes_on_the_results": {"notes": ["By their coarse meshes of k-points, the list's energies can be several meV off.", "Spins are parallel out to 7.77 Å, and opposed in all of the Mn–Mn pairs at 8.74 Å and in none at 8.76 Å.", "This is the lowest state found from 11 collinear starts. The list's distances and energies, per Mn, are from rougher runs with fewer k-points, on the structure relaxed from parallel spins. With the two compared states relaxed and with the full k-points, this state lies 13.6 meV per Mn below parallel spins. The list leaves out further states, from +65 up."]}}